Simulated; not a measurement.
{"formula": "C9H14N3O10S3Tb", "space_group": "P-1", "property": "orbital make-up of the electronic states", "method": {"name": "r²SCAN+rVV10, with Löwdin's projections of the states", "program": "our DFT code", "known_error": "In our tests on 61 crystals, our DFT code and VASP agreed within 0.05 eV on a centre and 1 point on a share nine times in ten, but another choice of orbitals often changes a share by 10 to 60% of itself, and typically moves a centre by 0.1 eV, or by 0.3 for an early metal's d and 0.7 for a metal's p."}, "notes": ["Our DFT code projects the states on free atoms' orbitals, made orthogonal by Löwdin's method, and our own script averages over energy, so counts and shares are approximate.", "A shell's centre is the mean energy of the middle 80% of its filled states, over all its element's atoms, and its marks are the means around their 10% and 90% points. Its count includes its share of the bonds, so a formally empty shell has one too.", "What a shell has below the lowest energy that is counted, as in the 2s bands of N, O and F, is left out, so its count can be short.", "Energies are from the valence-band top, and states are counted down to −12 eV. A shell may have gaps between its marks, so its centre is a mean and needn't be a level. Weight in a distant band can pull a mark far out, and the centre too.", "The shares of the highest filled and the lowest empty state are means over any states that are degenerate with them. Those within 0.3 eV can differ, since a flatter band nearby can outweigh that state.", "The rest of the states lies in shells that aren't named, such as most elements' outer s, or in no orbital, as between the atoms. Most metals' empty p shells aren't projected on, so their neighbours' counts and shares take in part of that weight.", "The d shell of Tb is wide enough to take in part of the neighbours' states, so its weight in the filled states can be too high.", "The remaining notes are on the crystal's structure and ground state.", "Tb is calculated as trivalent, with its 4f electrons held in the core, so their moment and levels are left out. Its PAW file is pslibrary's, regenerated with an added f projector that was set by agreement with VASP.", "Tb's filled 4f level can really lie above the anions' bands, and narrow the gap greatly.", "The gap in r²SCAN+rVV10 is usually too narrow, unless a real 4f level lies inside it."], "values": {"filled_shells": {"N 2p": {"electrons_per_atom": 3.6, "centre_eV": -3.55, "lower_mark_eV": -9.3, "upper_mark_eV": -0.5}, "H 1s": {"electrons_per_atom": 0.5, "centre_eV": -6.03, "lower_mark_eV": -8.3, "upper_mark_eV": -3.0}, "Tb 5d": {"electrons_per_atom": 1.1, "centre_eV": -4.2, "lower_mark_eV": -7.5, "upper_mark_eV": -1.4}, "C 2p": {"electrons_per_atom": 2.2, "centre_eV": -5.41, "lower_mark_eV": -8.7, "upper_mark_eV": -2.5}, "O 2p": {"electrons_per_atom": 4.8, "centre_eV": -3.63, "lower_mark_eV": -7.6, "upper_mark_eV": -1.0}, "S 3p": {"electrons_per_atom": 3.8, "centre_eV": -2.38, "lower_mark_eV": -6.2, "upper_mark_eV": -0.2}}, "shares_within_0.3_eV_of_the_valence_band_top_percent": {"S 3p": 62, "N 2p": 19, "O 2p": 11, "C 2p": 4, "H 1s": 1, "the rest": 2}, "shares_within_0.3_eV_of_the_conduction_band_bottom_percent": {"C 2p": 51, "N 2p": 28, "S 3p": 12, "H 1s": 1, "O 2p": 1, "the rest": 7}, "shares_of_the_highest_filled_state_percent": {"S 3p": 63, "N 2p": 19, "O 2p": 11, "C 2p": 3, "H 1s": 1, "the rest": 2}, "shares_of_the_lowest_empty_state_percent": {"C 2p": 50, "N 2p": 28, "S 3p": 12, "H 1s": 2, "O 2p": 1, "the rest": 7}}, "structure": {"cell": {"a": 8.25, "b": 8.846, "c": 11.478, "alpha": 100.05, "beta": 98.95, "gamma": 95.6}, "sites": [["N", "2i", 0.1167, 0.0453, 0.3201], ["N", "2i", 0.1125, 0.8892, 0.5888], ["N", "2i", 0.1235, 0.1394, 0.7074], ["H", "2i", -0.0028, 0.4266, 0.7307], ["H", "2i", 0.005, 0.7966, 0.9741], ["H", "2i", 0.0703, 0.2498, 0.16], ["H", "2i", 0.0793, 0.5103, 0.1378], ["H", "2i", 0.2166, 0.7396, 0.4975], ["H", "2i", 0.2034, 0.0868, 0.096], ["H", "2i", 0.2187, 0.8365, 0.8728], ["H", "2i", 0.3651, 0.2099, 0.4308], ["H", "2i", 0.3325, -0.0068, 0.038], ["H", "2i", 0.3423, 0.6518, 0.5582], ["H", "2i", 0.3569, 0.3284, 0.6777], ["H", "2i", 0.3701, 0.956, 0.8586], ["H", "2i", 0.4108, 0.4064, 0.4987], ["H", "2i", 0.436, 0.7016, 0.3311], ["Tb", "2i", 0.4731, 0.3293, 0.0838], ["C", "2i", -0.0062, 0.4052, 0.8212], ["C", "2i", 0.0292, 0.9059, 0.2771], ["C", "2i", 0.0387, 0.1434, 0.3862], ["C", "2i", 0.1686, 0.435, 0.8938], ["C", "2i", 0.189, 0.0302, 0.6409], ["C", "2i", 0.334, 0.3256, 0.4236], ["C", "2i", 0.3776, 0.3585, 0.3074], ["C", "2i", 0.4524, 0.2556, 0.7], ["C", "2i", 0.485, 0.2701, 0.8341], ["O", "2i", 0.0074, 0.8296, 0.8978], ["O", "2i", 0.2132, 0.3508, 0.9674], ["O", "2i", 0.2539, 0.5509, 0.8743], ["O", "2i", 0.27, 0.3634, 0.218], ["O", "2i", 0.2902, 0.6625, 0.4782], ["O", "2i", 0.3206, 0.0877, 0.092], ["O", "2i", 0.3399, 0.8608, 0.887], ["O", "2i", 0.4624, 0.5951, 0.1036], ["O", "2i", 0.4594, 0.1592, 0.8858], ["O", "2i", 0.4697, 0.6265, 0.6994], ["S", "2i", 0.1244, 0.3344, 0.4447], ["S", "2i", 0.129, 0.7774, 0.1881], ["S", "2i", 0.3916, 0.062, 0.6176]], "relaxed_in": "r²SCAN+rVV10", "starting_structure": "a measured one from the Crystallography Open Database"}, "ground_state": {"method": "r²SCAN+rVV10", "program": "our DFT code", "energy_above_hull_meV_per_atom": 143, "magnetic_order_without_4f_moments": "none"}, "notes_on_the_results": {"notes": ["The remaining notes are on the crystal's structure and ground state.", "Its volume ends 6% smaller than in the measured structure from which it began. The calculation leaves out thermal and zero-point expansion."]}, "run_times": {"this_property": ["Our DFT code, r²SCAN+rVV10 single point with density of states (80 atoms, 3×3×3 k-mesh, 245-point k-mesh for the density of states): 3.7 min on 16 vCPUs (AMD EPYC)."]}}